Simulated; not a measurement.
{"formula": "Cu2FeO4", "space_group": "Pm", "property": "relaxed structure and formation energy", "method": {"name": "r²SCAN+U (U = 3 eV on Cu and 2.5 eV on Fe)", "program": "dft", "known_error": "On oxides, oxysalts and halides of mono- and divalent Cu in our tests, each left out of the fit of its elements' energies, it missed measured formation enthalpies by 0.02 eV per atom on average. Its competing phases and elements may have used any of our builds. Put on one zero, their energies agreed within 0.13 meV per atom in nine of ten, but about one magnetic run in fifty ended in another state."}, "notes": ["A learned potential took the relaxation's first steps, and DFT finished it. No distortion of lower symmetry was looked for, except any that an order of spins or orbitals brings, so the crystal may be unstable against one.", "The hull is built from a list of measured and predicted phases of these elements, in the same method. Most of those were relaxed by a learned potential and then loosely by DFT, which in a few left the potential's cell as it was.", "The energies of the metals with a U, and of O₂, F₂ and Cl₂, each have a shift that is fitted to measured formation enthalpies.", "A label such as Cu1 counts that element's sites, in the structure's order.", "The formation energy is relative to Cu's fitted energy, Fe's fitted energy and O₂'s fitted energy.", "Its gap is called direct or indirect in the zone of the magnetic cell, which is twice as large as the crystal's primitive cell and folds its bands.", "In our tests on ten oxides and oxychlorides of divalent Cu, the gap in r²SCAN with a U missed measured ones by 0.4 eV on average, and was from 1.0 too narrow to 0.4 too wide.", "r²SCAN+U can choose the wrong magnetic order, or give one to a crystal that really has none.", "Where Cu is beyond divalent, the gap and the moments can be false: r²SCAN with a U gave both to LaCuO₃, whose films are paramagnetic metals (Wang et al., arXiv:2504.07369, 2025).", "With a U, an order of the d orbitals can distort a crystal far more than it really does."], "caution": "Some of these results are doubtful; see the notes after them.", "values": {"formation_energy_eV_per_atom": -0.963, "energy_above_hull_meV_per_atom": 110, "band_gap_eV": 0.61, "gap_is_direct": false, "least_direct_gap_eV": 0.64, "density_g_per_cm3": 5.72, "volume_Å3_per_atom": 10.23, "magnetic_order": "antiferromagnetic", "kind_of_order_is_decided_in_this_method": true, "net_moment_μB_per_formula_unit": 0.0, "dimensions_of_bonding": 3, "is_polar": false, "nearest_neighbours_Å": {"Cu–O": 1.9, "Fe–O": 1.98}, "neighbours": {"Cu1, Cu2, Cu3 and Cu4": "4 O at 1.90 to 2.09 Å [CuO₄, with angles of 100 to 136°]", "Cu5 and Cu6": "6 O at 1.98 to 2.03 Å [CuO₆ octahedron, angles 80 to 99°]", "Fe1, Fe2, Fe3 and Fe4": "6 O at 1.98 to 2.02 Å [FeO₆ octahedron, angles 81 to 98°]", "O1, O2, O3, O4, O6, O7 and O8": "3 Cu at 1.97 to 2.03 Å and 1 Fe at 1.99 to 2.02 Å", "O5": "1 Fe at 1.98 Å and 3 Cu (2 at 2.01 and 1 at 2.09 Å)", "O9, O10, O11 and O12": "2 Cu at 1.90 to 1.99 Å and 2 Fe at 2.00 to 2.02 Å"}, "shortest_distances_of_other_pairs_Å": {"Cu–Fe": 2.86, "Fe–Fe": 3.01, "Cu–Cu": 3.05}, "lowest_mixture_of_other_formulas": [{"formula": "CuO", "space_group": "C2/c", "share_of_atoms": 0.571, "formation_energy_eV_per_atom": -0.813, "structure_is_from": "the Materials Project"}, {"formula": "Fe2O3", "space_group": "R-3c", "share_of_atoms": 0.357, "formation_energy_eV_per_atom": -1.703, "structure_is_from": "the Materials Project"}, {"formula": "O2", "share_of_atoms": 0.071}], "energy_above_that_mixture_meV_per_atom": 110}, "structure": {"cell": {"a": 6.071, "b": 6.135, "c": 7.694, "beta": 90.15}, "sites": [["Cu", "1a", 0, 0, 0], ["Cu", "1a", 0.4961, 0, 0.7704], ["Cu", "1b", 0.0033, 0.5, 0.2733], ["Cu", "1b", 0.5059, 0.5, 0.4854], ["Cu", "2c", 0.5017, 0.2497, 0.1358], ["Cu", "2c", 0.9971, 0.2516, 0.638], ["Fe", "1a", 0.2455, 0, 0.3858], ["Fe", "1a", 0.7496, 0, 0.3852], ["Fe", "1b", 0.2471, 0.5, 0.8834], ["Fe", "1b", 0.7473, 0.5, 0.8868], ["O", "1a", 0.2143, 0, 0.6439], ["O", "1a", 0.2837, 0, 0.1292], ["O", "1a", 0.7174, 0, 0.1255], ["O", "1a", 0.7839, 0, 0.6459], ["O", "1b", 0.2135, 0.5, 0.6274], ["O", "1b", 0.2851, 0.5, 0.1445], ["O", "1b", 0.7172, 0.5, 0.1485], ["O", "1b", 0.778, 0.5, 0.6265], ["O", "2c", 0.4969, 0.2124, 0.393], ["O", "2c", 0.4982, 0.2838, 0.8803], ["O", "2c", 0.9981, 0.2155, 0.3803], ["O", "2c", 0.9984, 0.2839, 0.8945]], "relaxed_in": "r²SCAN+U (U = 3 eV on Cu and 2.5 eV on Fe)", "before_relaxation": {"source": "a calculated one, made by putting other elements into a structure from the Materials Project or the Crystallography Open Database and relaxing it with the learned potential PET-OMat", "space_group": "Imma", "cell": {"a": 5.956, "b": 5.969, "c": 8.33}, "sites": [["Cu", "4c", 0.25, 0.25, 0.25], ["Cu", "4e", 0, 0.25, 0.6264], ["Fe", "4a", 0, 0, 0], ["O", "8h", 0, 0.0205, 0.2428], ["O", "8i", 0.229, 0.25, 0.0082]]}}, "notes_on_the_results": {"notes": ["The crystal's structure is within 0.1 Å of space group Imma.", "The crystal's relaxation began in space group Imma with 14 atoms in the primitive cell, and didn't keep that symmetry.", "Through their 4 O, Cu1 to Cu4 each share corners with 6 Cu (Cu–O–Cu 105 to 126°) and 6 Fe. Through their 6 O, Cu5 and Cu6 each share edges with 2 Cu and 4 Fe, and corners with 6 Cu (Cu–O–Cu 105 to 126°). Through its 6 O, each Fe shares edges with 4 Cu and 2 Fe, and corners with 6 Cu.", "Another structure of this formula, one from Alexandria in space group I4_1/amd, lies 11 meV per atom below the crystal. That structure has a formation energy of −0.973 eV per atom and 10.9 Å³ per atom, and is listed with 14 atoms in its primitive cell. On its own mesh of k-points, that structure's gap is zero in r²SCAN+U (a full calculation may find another magnetic order, and a gap that differs by about 1 eV).", "Occupations of the d shells' natural orbitals, out of 1 for each spin, with U = 3 eV on Cu and 2.5 eV on Fe: Cu6, majority 1.00 × 3, 0.99 × 2 and minority 1.00 × 2, 0.99, 0.58, 0.56; Cu5, majority 1.00 × 3, 0.99 × 2 and minority 1.00 × 2, 0.99, 0.58, 0.56; Cu3, majority 0.99 × 4, 0.98 and minority 1.00, 0.99 × 2, 0.98, 0.34; Cu2, majority 0.99 × 4, 0.98 and minority 0.99 × 3, 0.98, 0.33. Other sites are left out.", "The electrons with a U may settle in several states, and this is the lowest that a search found in this cell. The orbitals with a U have less symmetry than the starting structure, and the atoms were free to follow."]}, "run_times": {"relaxation_and_ground_state": ["The learned potential PET-OMat, first guess at the structure, which DFT may not use (14 atoms): 13 s on 4 vCPUs (AMD EPYC).", "r²SCAN+U single point, 19 runs (spin-polarised): from 9 s (14 atoms, 4×4×4 k-mesh) to 6.2 min (28 atoms, 180 k-points) on 4 vCPUs, summing to 15 min.", "r²SCAN+U single point, 3 runs (spin-polarised): from 11 s (14 atoms, 288 k-points) to 19 s (56 atoms, 12 k-points, light settings) on 16 vCPUs (AMD EPYC), summing to 44 s.", "r²SCAN+U single point (56 atoms, 90 k-points, spin-polarised): 9 s on one H100 GPU.", "r²SCAN+U search for the lowest filling of the orbitals, 4 runs (spin-polarised, light settings): from 35 s (14 atoms, 16 k-points) to 3.1 min (56 atoms, 9 k-points) on 4 vCPUs (AMD EPYC), summing to 7.4 min.", "r²SCAN+U relaxation (14 atoms, 300 k-points, spin-polarised, 10 steps): 6 s on one H100 GPU.", "r²SCAN+U relaxation, 3 runs (spin-polarised): from 10 s (14 atoms, 5×5×5 k-mesh, 2 steps) to 1.9 min (56 atoms, 32 k-points, 6 steps) on 16 vCPUs (AMD EPYC), summing to 2.4 min.", "r²SCAN+U relaxation, 2 runs (spin-polarised, 7 steps): 97 s (28 atoms, 72 k-points) and 2.4 min (14 atoms, 294 k-points) on 4 vCPUs.", "r²SCAN+U single point, 6 runs (14 atoms, light settings): from 10 s (5×5×5 k-mesh) to 27 s (5×5×5 k-mesh, spin-polarised) on 4 vCPUs (AMD EPYC), summing to 2.0 min.", "r²SCAN+U single point, 20 runs (spin-polarised): from 11 s (14 atoms, 192 k-points, light settings) to 77 s (56 atoms, 32 k-points, light settings) on 16 vCPUs (AMD EPYC), summing to 10 min.", "r²SCAN+U relaxation, 3 runs (spin-polarised): from 21 s (14 atoms, 5×5×5 k-mesh, 8 steps) to 58 s (28 atoms, 64 k-points, 6 steps) on 16 vCPUs (AMD EPYC), summing to 1.7 min.", "r²SCAN+U single point with band energies (56 atoms, 90 k-points, bands at 102 k-points, spin-polarised): 12 s on one H100 GPU.", "r²SCAN+U single point with band energies (56 atoms, 90 k-points, bands at 54 k-points, spin-polarised): 3.9 min on 16 vCPUs (AMD EPYC).", "Together these used 7.0 vCPU-hours and 27 s of an H100."]}}